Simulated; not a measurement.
{"material": "amorphous SiO₂/largely crystalline HfO₂ with an oxide layer of Al, at 10.9×10¹⁴ cations/cm²", "family": "thinner and thicker dipole layers between amorphous silica and largely crystalline hafnia", "design": {"dopant": "Al", "codopant": null, "share": 50, "cations": 12}, "added_cations_1e14_per_cm2": {"Al": 10.88}, "method": "Learned potentials made this structure. NEP89 quenched the two films, and PET-MAD relaxed them, and then, with every mass set to 25 u, melted the middle of the stack at 5000 K, held it at 3200 K for 4.5 ps, cooled it to 1400 K in 9 ps and then to 100 K, and relaxed it. r²SCAN at 500 eV (PAW, Γ point, dipole correction) then relaxed it for up to 12 steps, towards 0.12 eV/Å. Atoms tagged 0 stayed where the potentials put them, and those tagged 2 moved as one body. The undoped stacks' and crystalline oxides' values were calculated beforehand in the DFT code, with the same PAW files. A threshold shift is the vacuum step of a blank, which is the same stack with a layer of HfO₂, less this stack's. The blank's layer has as many cations as this one. What HSE06 adds to the blank is taken from a blank with eight. No cell was tested for whether bonds still join the silica to the hafnia.", "check_against_measurements": "At this dose the method failed its check. With La, Al and Y, mean shifts from the blank were 0.37 V off, where predicting no shift gives 0.29, though the three came out in the measured order. From the stack with no layer, which wasn't the check's zero, they were 0.20 V off. The measured values were interpolated or scaled from other doses, and the other elements and quantities are unchecked at this one. Measured with Al alone, in other stacks: +40 mV for each 10¹⁴/cm² (Suarez-Segovia et al., IEEE Electron Device Letters), and +0.12 V for 0.56 nm of its oxide (Zheng et al., IEEE Transactions on Electron Devices, 2022).", "limits": "There is no silicon channel, gate metal or fixed charge, and the layer was put at the interface by hand. The potentials have no explicit long-range electrostatics. PET-MAD's energies favour large dipoles more than r²SCAN's do, so it probably exaggerates differences between layers. The slab's free faces can set its gap. The melt's height is fixed by an assumed volume for each oxide, which the added thickness mostly repeats.", "note": "This is one small glass. Its step scatters from glass to glass by 0.6 to 1.2 V, depending on the layer, so only the mean of many is a prediction. A state's shares are as the DFT code divides it among the atoms, and another division would give other shares.", "zero_of_the_shifts": "The blank only adds HfO₂ to HfO₂, which should shift nothing, yet its vacuum step lies 0.41 ± 0.05 V from that of the stack with no layer, for an unknown cause. So the zero of these shifts is unsure by about that much, and those from the blank were mostly more negative than the measured ones.", "threshold_shift_of_all_cells_V": {"mean": 0.295, "standard_error": 0.088, "cells": 125, "mean_from_the_stack_with_no_layer": 0.718}, "r2SCAN": {"vacuum_step_hafnia_less_silica_eV": -3.384, "slab_gap_eV": 3.103, "highest_filled_state_shares": {"O": 0.96, "Si": 0.03, "Hf": 0.01, "Al": 0.0}, "lowest_empty_state_shares": {"O": 0.39, "Si": 0.0, "Hf": 0.61, "Al": 0.0}, "threshold_shift_V": 1.947, "largest_force_left_eV_per_angstrom": 0.087, "dopants": {"Al": {"effective_coordination_number": 4.23, "oxygen_bond_angstrom": 1.798, "share_of_its_oxygens_on_Si": 0.37, "share_of_its_oxygens_on_Hf": 0.58}}, "Si_O_Si_bridges": 38, "oxygens_on_one_Si": 20, "O_O_bonds": 0}, "structure_from_the_learned_potentials": {"cell_angstrom": [10.5, 10.5, 29.0], "elements": "O O O O Si O Si O O O O O Si O O Si Si Si O Si Si O O O Si O Si O O Si O O O Si O O O O O Si Si O O Si O O O O O Si Si O O O O O O Si Si O Si O O O Si Si O O Si O O Si O Hf Hf O O O O O O O O O O O O Hf O O Hf Hf O O O Hf Hf O O Hf O Hf Hf O Hf Hf Hf Hf O O Hf O Hf O O O O O O O O O O Hf O O O O Hf Hf Hf Hf O O O O Hf O Hf O O Hf O O O Al O O Al O Al O Al O Al O O O O O Al O O Al Al O O Al O Al O O Al Al", "tags": "010011110010000101000110111100010010000011101100100010111111000110101101212112222211122112221222111211121121112222121111211121222112122222212111111111111111111111111111111111", "positions_angstrom": [[7.958, 3.794, 7.486], [6.247, 8.655, 9.859], [5.118, 6.359, 5.186], [9.864, 5.05, 5.935], [3.04, 9.42, 9.464], [8.078, 0.01, 12.819], [3.373, 4.163, 10.848], [4.21, 6.978, 12.828], [9.252, 0.925, 7.638], [0.346, 1.408, 5.505], [2.076, 3.841, 11.875], [6.62, 9.999, 7.5], [1.799, 3.466, 8.449], [5.679, 4.941, 7.275], [5.818, 0.955, 5.327], [0.475, 7.861, 11.872], [1.825, 1.175, 6.182], [3.278, 7.033, 11.556], [1.164, 7.209, 6.393], [4.845, 2.131, 5.878], [5.746, 4.946, 5.642], [6.434, 3.541, 9.553], [4.679, 3.492, 11.489], [1.703, 10.051, 6.188], [0.949, 0.116, 11.019], [5.595, 6.97, 15.354], [7.441, 6.526, 11.713], [3.495, 5.736, 10.619], [5.318, 7.782, 7.516], [0.31, 5.913, 6.967], [3.46, 8.271, 5.841], [1.013, 1.384, 12.067], [8.858, 8.914, 8.667], [5.643, 9.071, 8.449], [3.401, 8.323, 10.582], [2.117, 8.838, 8.266], [7.311, 4.863, 5.178], [4.976, 3.59, 5.126], [1.847, 2.175, 7.47], [2.095, 8.552, 6.668], [9.368, 7.492, 9.29], [1.749, 6.911, 12.072], [7.72, 0.479, 9.9], [9.296, 1.217, 6.008], [9.854, 7.58, 12.955], [3.142, 3.593, 9.337], [4.357, 10.012, 8.767], [9.771, 6.56, 7.993], [0.132, 7.735, 10.273], [6.4, 3.652, 7.959], [5.002, 7.804, 5.916], [8.697, 2.614, 5.432], [8.297, 6.859, 10.356], [8.28, 0.032, 5.459], [10.236, 0.265, 9.994], [0.935, 9.402, 12.044], [0.628, 3.121, 9.534], [8.962, 0.037, 8.982], [6.224, 3.886, 11.126], [7.245, 6.054, 18.02], [6.719, 10.214, 5.863], [3.318, 1.574, 5.604], [5.481, 2.404, 7.388], [10.089, 3.724, 12.346], [7.809, 0.682, 14.252], [8.514, 4.124, 5.99], [2.304, 0.168, 10.159], [6.064, 8.851, 5.238], [4.923, 0.399, 13.606], [4.937, 9.381, 14.132], [1.253, 4.799, 7.7], [4.726, 5.926, 16.222], [6.266, 2.523, 22.05], [8.886, 9.379, 19.606], [7.731, 2.52, 23.443], [5.517, 4.541, 16.448], [7.515, 4.066, 19.739], [1.013, 6.023, 22.054], [1.013, 9.528, 22.05], [1.016, 2.526, 22.06], [8.989, 9.536, 21.853], [3.777, 7.777, 23.809], [7.564, 0.417, 19.928], [9.235, 4.519, 14.742], [10.047, 4.427, 20.284], [6.583, 4.269, 23.872], [3.74, 9.537, 21.854], [8.608, 2.242, 19.74], [5.316, 0.338, 12.004], [3.775, 4.275, 23.82], [5.153, 7.771, 22.344], [7.735, 6.02, 23.442], [8.227, 5.649, 12.888], [1.338, 7.776, 23.862], [8.991, 2.524, 21.861], [5.147, 0.773, 22.342], [6.218, 7.862, 18.47], [2.421, 0.78, 19.679], [1.219, 10.322, 14.905], [10.397, 0.776, 22.345], [4.92, 0.782, 20.264], [3.548, 9.632, 19.582], [1.083, 7.76, 18.403], [6.588, 7.771, 23.868], [6.561, 3.754, 17.871], [6.862, 9.908, 11.336], [7.736, 9.525, 23.439], [3.74, 2.468, 19.768], [10.178, 0.73, 20.017], [10.232, 7.891, 20.1], [2.485, 6.023, 23.439], [6.262, 9.522, 22.054], [2.484, 2.524, 23.448], [9.023, 4.275, 23.816], [9.984, 2.68, 18.339], [1.331, 0.773, 23.872], [10.241, 9.228, 17.5], [1.997, 5.826, 18.793], [4.571, 4.362, 20.087], [3.508, 1.149, 13.793], [9.022, 0.773, 23.817], [9.768, 6.08, 18.208], [4.615, 6.609, 17.83], [8.514, 5.887, 19.831], [6.58, 0.773, 23.868], [0.877, 1.249, 17.106], [3.773, 0.776, 23.816], [1.335, 4.277, 23.874], [10.4, 7.776, 22.34], [9.971, 2.862, 15.933], [3.705, 6.208, 19.728], [10.399, 4.273, 22.348], [7.813, 8.906, 17.811], [8.99, 6.026, 21.856], [9.027, 7.777, 23.81], [3.743, 6.021, 21.856], [2.484, 9.528, 23.438], [3.74, 2.528, 21.862], [5.147, 4.27, 22.348], [7.4, 1.896, 18.086], [6.264, 6.019, 22.057], [0.608, 4.437, 18.562], [2.52, 7.926, 19.927], [6.221, 1.094, 14.398], [7.613, 7.746, 20.018], [0.614, 2.914, 11.196], [6.292, 5.506, 11.245], [5.275, 9.723, 18.349], [8.604, 5.762, 16.796], [1.043, 2.71, 14.461], [9.526, 6.264, 14.056], [8.349, 4.01, 16.916], [6.102, 0.792, 18.811], [5.017, 7.752, 20.157], [1.613, 5.793, 15.727], [0.71, 4.399, 16.559], [1.21, 7.23, 16.55], [3.288, 5.542, 15.694], [2.297, 9.383, 17.873], [8.374, 10.193, 15.417], [8.501, 3.754, 13.224], [6.797, 7.856, 12.47], [7.258, 3.193, 12.132], [8.855, 8.846, 16.352], [1.022, 4.127, 13.367], [8.658, 2.13, 14.44], [8.894, 7.113, 15.666], [5.401, 7.78, 13.761], [0.848, 5.659, 14.166], [1.775, 1.111, 13.894], [1.941, 3.067, 19.117], [5.046, 2.293, 18.285], [0.95, 1.49, 18.852], [1.211, 10.113, 16.595]]}, "structure_after_r2SCAN": {"cell_angstrom": [10.5, 10.5, 29.0], "elements": "O O O O Si O Si O O O O O Si O O Si Si Si O Si Si O O O Si O Si O O Si O O O Si O O O O O Si Si O O Si O O O O O Si Si O O O O O O Si Si O Si O O O Si Si O O Si O O Si O Hf Hf O O O O O O O O O O O O Hf O O Hf Hf O O O Hf Hf O O Hf O Hf Hf O Hf Hf Hf Hf O O Hf O Hf O O O O O O O O O O Hf O O O O Hf Hf Hf Hf O O O O Hf O Hf O O Hf O O O Al O O Al O Al O Al O Al O O O O O Al O O Al Al O O Al O Al O O Al Al", "tags": "010011110010000101000110111100010010000011101100100010111111000110101101212112222211122112221222111211121121112222121111211121222112122222212111111111111111111111111111111111", "positions_angstrom": [[7.958, 3.794, 7.486], [6.249, 8.684, 9.869], [5.118, 6.359, 5.186], [9.864, 5.05, 5.935], [3.018, 9.485, 9.43], [8.051, 0.22, 12.709], [3.337, 4.267, 10.805], [4.237, 7.103, 12.778], [9.252, 0.925, 7.638], [0.346, 1.408, 5.505], [2.017, 3.95, 11.791], [6.62, 9.999, 7.5], [1.799, 3.466, 8.449], [5.679, 4.941, 7.275], [5.818, 0.955, 5.327], [0.521, 7.992, 11.785], [1.825, 1.175, 6.182], [3.276, 7.132, 11.523], [1.164, 7.209, 6.393], [4.845, 2.131, 5.878], [5.746, 4.946, 5.642], [6.402, 3.591, 9.56], [4.626, 3.63, 11.502], [1.703, 10.051, 6.188], [0.956, 0.223, 10.917], [5.565, 7.205, 15.257], [7.372, 6.667, 11.583], [3.453, 5.839, 10.571], [5.318, 7.782, 7.516], [0.31, 5.913, 6.967], [3.46, 8.271, 5.841], [0.99, 1.493, 11.971], [8.858, 8.914, 8.667], [5.643, 9.071, 8.449], [3.382, 8.446, 10.598], [2.117, 8.838, 8.266], [7.311, 4.863, 5.178], [4.976, 3.59, 5.126], [1.847, 2.175, 7.47], [2.095, 8.552, 6.668], [9.392, 7.509, 9.254], [1.761, 7.019, 12.072], [7.683, 0.534, 9.825], [9.296, 1.217, 6.008], [9.841, 7.822, 12.823], [3.135, 3.633, 9.33], [4.357, 10.012, 8.767], [9.771, 6.56, 7.993], [0.168, 7.765, 10.214], [6.4, 3.652, 7.959], [5.002, 7.804, 5.916], [8.697, 2.614, 5.432], [8.292, 6.892, 10.274], [8.28, 0.032, 5.459], [10.179, 0.285, 9.988], [1.046, 9.507, 11.931], [0.593, 3.125, 9.491], [8.934, 0.038, 8.948], [6.159, 4.021, 11.096], [7.147, 6.15, 17.627], [6.719, 10.214, 5.863], [3.318, 1.574, 5.604], [5.481, 2.404, 7.388], [10.032, 3.866, 12.298], [7.785, 0.952, 14.102], [8.514, 4.124, 5.99], [2.286, 0.29, 10.03], [6.064, 8.851, 5.238], [4.924, 0.611, 13.486], [5.008, 9.591, 14.028], [1.253, 4.799, 7.7], [4.669, 6.026, 15.911], [6.102, 2.655, 21.689], [8.73, 9.508, 19.255], [7.566, 2.653, 23.081], [5.5, 4.651, 15.996], [7.33, 4.185, 19.412], [0.849, 6.156, 21.692], [0.849, 9.66, 21.688], [0.852, 2.659, 21.698], [8.824, 9.669, 21.491], [3.613, 7.909, 23.448], [7.43, 0.547, 19.594], [9.033, 4.887, 14.735], [9.847, 4.536, 19.943], [6.419, 4.401, 23.511], [3.576, 9.67, 21.492], [8.454, 2.389, 19.388], [5.291, 0.541, 11.888], [3.611, 4.407, 23.458], [4.989, 7.904, 21.982], [7.571, 6.152, 23.08], [8.207, 5.833, 12.736], [1.174, 7.908, 23.501], [8.827, 2.656, 21.499], [4.983, 0.906, 21.981], [6.098, 7.969, 18.031], [2.316, 0.895, 19.339], [1.166, 10.418, 14.643], [10.233, 0.908, 21.983], [4.801, 0.911, 19.903], [3.447, 9.739, 19.219], [0.956, 7.881, 18.121], [6.424, 7.903, 23.507], [6.455, 3.869, 17.498], [6.818, 10.036, 11.272], [7.571, 9.657, 23.078], [3.623, 2.597, 19.402], [10.051, 0.863, 19.714], [10.073, 8.014, 19.774], [2.321, 6.156, 23.078], [6.098, 9.655, 21.692], [2.32, 2.657, 23.086], [8.859, 4.407, 23.455], [9.916, 2.761, 18.06], [1.167, 0.906, 23.51], [10.139, 9.382, 17.255], [1.87, 5.948, 18.511], [4.442, 4.478, 19.768], [3.49, 1.311, 13.698], [8.858, 0.905, 23.456], [9.663, 6.197, 17.854], [4.508, 6.61, 17.528], [8.353, 6.009, 19.427], [6.416, 0.906, 23.507], [0.797, 1.369, 16.82], [3.609, 0.908, 23.454], [1.17, 4.41, 23.512], [10.236, 7.908, 21.979], [9.977, 2.885, 15.804], [3.598, 6.328, 19.387], [10.235, 4.405, 21.987], [7.676, 9.081, 17.463], [8.826, 6.158, 21.495], [8.863, 7.91, 23.448], [3.578, 6.153, 21.495], [2.32, 9.66, 23.076], [3.576, 2.66, 21.5], [4.983, 4.402, 21.986], [7.272, 1.991, 17.746], [6.1, 6.151, 21.696], [0.486, 4.583, 18.289], [2.4, 8.047, 19.61], [6.201, 1.341, 14.286], [7.458, 7.866, 19.615], [0.526, 3.017, 11.144], [6.208, 5.65, 11.159], [5.155, 9.842, 17.983], [8.537, 5.787, 16.333], [1.01, 2.829, 14.32], [9.469, 6.512, 13.874], [8.314, 4.048, 16.774], [5.971, 0.91, 18.439], [4.894, 7.884, 19.771], [1.551, 5.922, 15.505], [0.688, 4.482, 16.317], [1.132, 7.374, 16.271], [3.224, 5.681, 15.371], [2.206, 9.492, 17.559], [8.43, 10.544, 15.295], [8.438, 4.0, 13.158], [6.801, 8.009, 12.388], [7.184, 3.382, 12.14], [8.772, 9.045, 16.063], [1.003, 4.257, 13.243], [8.628, 2.404, 14.289], [8.791, 7.356, 15.42], [5.418, 7.984, 13.636], [0.719, 5.777, 13.995], [1.76, 1.245, 13.718], [1.809, 3.196, 18.85], [4.913, 2.42, 17.915], [0.839, 1.613, 18.583], [1.123, 10.222, 16.317]]}, "run_times": ["melt and quench of 2 cells with the learned potential PET-MAD, 64 runs (174 atoms): 3,056 to 6,190 s each on 4 vCPUs (AMD EPYC).", "r²SCAN relaxation, 128 runs (174 atoms): 103 to 1,002 s each on 16 vCPUs (AMD EPYC, Intel Xeon).", "HSE06 single point, 4 runs (174 atoms): 357 to 930 s each on 16 vCPUs (AMD EPYC, Intel Xeon)."]}